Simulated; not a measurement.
{"formula": "CsNdTe2", "space_group": "R-3m", "property": "surface energy and band edges", "of": {"face": "(1 0 -1 1)", "termination": "half a plane of Cs, with Te at 0.92 Å beneath it as cut"}, "method": {"name": "r²SCAN+rVV10 on a slab, with HSE06 for the band edges that are marked so", "program": "our DFT code", "known_error": "In our tests on ten faces, ionisation energies were on average 0.4 eV off in HSE06 and 0.8 in r²SCAN, and up to 1.1 and 1.7 too low (MgO), and seven faces' affinities 0.3 and 0.4 eV off on average, and up to 0.9 and 1.2; the surface energy is untested."}, "notes": ["The cut leaves half of one plane on each side, and a face that ends in a whole plane can have very different values.", "The cut breaks 7.2 Cs–Te (3.79 Å) and 4.8 Nd–Te (3.19 Å) bonds per nm², for the two new faces together.", "The band edges leave out the 4f levels of Nd, which may really lie in the gap and set the ionisation energy or the affinity.", "The slab is bare and stoichiometric. A learned potential (PET-OMat) chose its cut and starting positions, from which r²SCAN+rVV10 relaxed it, with its middle held. A reconstruction may have been missed.", "The remaining notes are on the crystal's structure and ground state.", "Nd is calculated as trivalent, with its 4f electrons held in the core, so their moment and levels are left out. Its PAW file is pslibrary's, regenerated with an added f projector that was set by agreement with VASP.", "The gap in r²SCAN+rVV10 is typically 20 to 30% too narrow, by our tests.", "With spin–orbit coupling a gap in r²SCAN+rVV10 is usually too narrow, so it needn't be nearer the real one than the gap without.", "The ground state's values with spin–orbit coupling are our DFT code's without it, plus the changes that VASP finds in r²SCAN, since our DFT code can't add it with our PAW files that hold 4f electrons in the core."], "caution": "The crystal's structure or ground state is in some doubt; see the notes after the results.", "structure": {"cell": {"a": 4.624, "c": 26.644}, "sites": [["Cs", "3a", 0, 0, 0], ["Nd", "3b", 0, 0, 0.5], ["Te", "6c", 0, 0, 0.2324]], "relaxed_in": "r²SCAN+rVV10", "starting_structure": "a measured one from the Crystallography Open Database", "slab": {"atoms": 48, "thickness_A": 23.8, "surface_cell": {"a": 9.27, "b": 9.25, "gamma": 75.6}}}, "values": {"surface_energy_J_per_m2": 0.47, "ionisation_energy_eV": 4.2, "electron_affinity_eV": 2.7, "ionisation_energy_hse06_eV": 4.39, "electron_affinity_hse06_eV": 2.52, "gap_at_face_eV": 1.5, "tensile_surface_stress_averaged_over_directions_N_per_m": 0.3, "outer_atoms_move_out_from_slab_middle_A": {"Cs": 0.22}}, "ground_state": {"method": "r²SCAN+rVV10", "program": "our DFT code", "energy_above_hull_meV_per_atom": 0, "magnetic_order_without_4f_moments": "none"}, "notes_on_the_results": {"notes": ["The values leave out spin–orbit coupling, which takes the crystal's gap from 1.50 to 1.21 eV, and can move both band edges.", "The remaining notes are on the crystal's structure and ground state.", "The ground state's band edges weren't searched for again with spin–orbit coupling, so its gap with that may be too wide."]}, "run_times": {"this_property": ["The learned potential PET-OMat, first guess at the structure, which DFT may not use (4 atoms): 7 s on 4 vCPUs (Intel Xeon).", "The learned potential PET-OMat, screening and relaxations of candidate slabs, 3 runs (at most 128 atoms): from 26 s (1 face) to 2.1 min (13 faces) on 16 vCPUs, summing to 3.4 min.", "Our DFT code, r²SCAN+rVV10 relaxation in a fixed cell, 6 runs (cell with vacuum): from 13 s (16 atoms, 8 k-points, 5 steps) to 45 s (48 atoms, 4 k-points, 7 steps) on 16 vCPUs (AMD EPYC), summing to 2.4 min.", "Our DFT code, r²SCAN+rVV10 single point, 7 runs: from 8 s (4 atoms, 70 k-points) to 40 s (20 atoms, 10 k-points, cell with vacuum) on 4 vCPUs (AMD EPYC), summing to 2.3 min.", "Our DFT code, r²SCAN+rVV10 single point, 5 runs (cell with vacuum): from 10 s (28 atoms, 10 k-points) to 1.8 min (48 atoms, 9 k-points) on 16 vCPUs, summing to 2.9 min.", "Our DFT code, r²SCAN+rVV10 single point with band energies, 3 runs (cell with vacuum): from 28 s (28 atoms, 10 k-points, bands at 18 k-points) to 89 s (48 atoms, 9 k-points, bands at 14 k-points) on 16 vCPUs (AMD EPYC), summing to 2.5 min.", "Our DFT code, r²SCAN+rVV10 single point with band energies, 2 runs (4 atoms, bands at 1 k-point): 6 s (50 k-points) and 6 s (49 k-points) on 4 vCPUs (AMD EPYC).", "Our DFT code, HSE06 single point with band energies (4 atoms, 50 k-points, bands at 1 k-point): 21 s on 16 vCPUs (AMD EPYC).", "Our DFT code, HSE06 single point, 2 runs (6 k-points, cell with vacuum): 6.1 min (16 atoms) and 13 min (20 atoms) on 16 vCPUs (AMD EPYC).", "Our DFT code, HSE06 single point (32 atoms, 4 k-points, cell with vacuum): 20 min on 32 vCPUs (AMD EPYC).", "Together these used 19 vCPU-hours.", "These runs were for 3 cuts of its faces together."]}}